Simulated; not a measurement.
{"formula": "La2Mg4RhPd", "space_group": "Amm2", "property": "optical response and colour of a metal", "method": {"name": "r²SCAN", "program": "dft", "known_error": "In our tests on 21 metals, its reflectance near 633 nm missed the measured one by 4 percentage points in the median, but by 19 to 28 in copper, TiN and AuAl₂, and in an earlier test by 38 in VN."}, "notes": ["The spectrum is that of independent particles, without local fields or spin–orbit coupling. The free electrons' damping isn't calculated, but taken as 0.1 eV. The transitions between bands are smeared by 0.1 eV, and their lifetimes, which would smooth peaks and dips, are left out.", "A reflectance is a flat surface's at normal incidence, and the colour is that of its mirror reflection in daylight. They and ε are means over polarisations. The film is free-standing and has that mean ε, and the sunlight is AM1.5G. The sphere is far smaller than the wavelength, and a value for a range is a mean over photon energy.", "r²SCAN misplaces the f levels of La, so the transitions from or to them are unreliable.", "The lowest plasmon is taken as the first energy at which ε₁ rises through zero with an ε₂ under 2, or under 5 if that zero is sharp. The strongest peak of energy loss can lie far higher. Over 8 eV ε₁ often grazes zero, so the plasmon can be many eV wide, and another zero could have counted. Its energy hasn't been tested against measurement."], "values": {"unscreened_plasma_energy_of_free_electrons_eV": 3.35, "least_unscreened_plasma_energy_over_polarisations_eV": 2.42, "polarisation_of_plasmon_and_onset": "along b", "lowest_plasmon_eV": 11.13, "interband_onset_eV": null, "reflectance_percent": {"450 nm": 54, "550 nm": 60, "633 nm": 58, "650 nm": 58}, "permittivity_at_633_nm": {"ε1": -3.3, "ε2": 21}, "interband_ε2": {"0.5 eV": 59, "0.75 eV": 41, "1 eV": 30, "1.25 eV": 24, "1.5 eV": 22, "2 eV": 20, "3 eV": 9.8, "5 eV": 5.1}, "plasmonic_quality_−ε1/ε2_at_633_nm": 0.16, "colour_CIELAB": {"L*": 81, "a*": -2, "b*": 5, "C*": 5}, "sunlight_absorbed_by_an_opaque_piece_percent": 40, "daylight_through_a_10_nm_film_percent": 25, "width_of_hyperbolic_range_eV": 0.0, "absorption_of_a_small_sphere_in_water_um2_per_um3": {"400 to 700 nm": 20, "700 to 1350 nm": 5.8}, "mean_interband_ε2_from_800_to_2500_nm": 33}, "structure": {"cell": {"a": 8.238, "b": 4.384, "c": 10.369}, "sites": [["La", "2a", 0, 0, 0], ["La", "2b", 0.5, 0, 0.112], ["Mg", "4c", 0.1926, 0, 0.7102], ["Mg", "4c", 0.3007, 0, 0.3956], ["Rh", "2a", 0, 0, 0.2582], ["Pd", "2b", 0.5, 0, 0.8318]], "relaxed_in": "r²SCAN", "starting_structure": "a calculated one from the Open Quantum Materials Database"}, "ground_state": {"method": "r²SCAN", "program": "dft", "energy_above_hull_meV_per_atom": 0, "magnetic_order": "none"}, "notes_on_the_results": {"notes": ["The free electrons' plasma energy is 3.35 eV (3.4 along a, 4.0 along b and 2.4 along c). The plasmon is given for light polarised along b, where the crystal conducts best. With the transitions between bands, the lowest plasmon lies at 11.13 eV, where that polarisation's ε₁ rises through zero and ε₂, with the free electrons' part, is 0.82.", "For light polarised along b, the ε₂ of the transitions between bands is already over 1 at 0.3 eV, the lowest energy that is looked at, so no onset is given. A clear window, in which it stays under 1 just above the plasmon, is looked for only where the plasmon lies under 5 eV.", "At 633 nm, by axis, ε is −1.1 + 17i along a, −8.5 + 17i along b and −0.26 + 28i along c. Depending on the polarisation, it reflects 52% along a, 63% along b and 59% along c, a contrast of 11 points.", "The absorption of a small sphere of it in water has no strong, clear peak between 0.5 and 5 eV, but rises to 97 μm² per μm³ by 5 eV. The sphere's plasmon needs ε₁ near −3.5 and a small ε₂.", "From 0.41 eV to 1.93 eV, ε₁ is negative for one polarisation and positive for another. But to count as hyperbolic it has to be larger in size than ε₂ in both, and no such range is 0.05 eV wide. Within that stretch it comes nearest at 1.28 eV, where ε is −11 + 19i along a, −7.9 + 27i along b and 11 + 26i along c."]}, "run_times": {"this_property": ["r²SCAN single point with independent-particle optics (8 atoms, 400 k-points, 200-point k-mesh for the optics, 137 bands, k·p interpolation between the k-points): 85 s on 4 vCPUs (AMD EPYC)."]}}